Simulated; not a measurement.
{"formula": "C12H8Hg2I4N6", "space_group": "P-1", "property": "refractive index and optical absorption", "method": {"name": "r²SCAN+rVV10 by independent particles, moved to HSE06's gap, without excitons, local fields, phonons or spin–orbit coupling", "program": "dft", "known_error": "In our tests on 54 crystals with direct gaps over 1.2 eV, it missed the refractive index measured below the gap by 3% on average, while Abbe numbers were about a quarter too high, and absorption near the edge was often only half the measured."}, "notes": ["Local fields would lower the index and the absorption most for light polarised perpendicular to its chains. If p, d or f levels of Hg and I form a band edge, spin–orbit coupling mixes them, which can brighten a weak or forbidden transition, though not one that parity forbids, and can shrink the spread between polarisations.", "The onsets share the error of HSE06's gap. In our tests on 150 semiconductors to which it gave 1 to 4 eV, HSE06 missed the measured gap by 0.3 eV on average, and was up to about 1 eV too narrow in ionic ones.", "Coordinates of k are in the reciprocal axes of the conventional cell.", "The remaining notes are on the crystal's structure and ground state.", "Without spin–orbit coupling, a narrow gap in r²SCAN+rVV10 of a compound of Sb, Te, Hg or Tl can be too wide as well as too narrow.", "With spin–orbit coupling a gap in r²SCAN+rVV10 is usually too narrow, so it needn't be nearer the real one than the gap without."], "caution": "Some of these results are doubtful; see the notes after them.", "values": {"refractive_index_at_long_wavelengths": 2.09, "electronic_permittivity": 4.35, "refractive_index_at_589_nm": 2.37, "refractive_index_at_589_nm_by_polarisation": {"at 22° from a": 2.1, "at 44° from b": 2.47, "at 20° from c": 2.52}, "birefringence_at_long_wavelengths": 0.362, "birefringence_at_589_nm": 0.421, "abbe_number": null, "onset_of_direct_absorption_at_1_per_μm_eV": 2.08, "onset_above_band_gap_eV": 0.1, "onset_of_direct_absorption_at_10_per_μm_eV": 3.62, "direct_absorption_at_589_nm_per_μm": 1.9, "efficiency_of_an_ideal_solar_cell_0.5_μm_thick_by_direct_absorption_percent": 19.0}, "structure": {"cell": {"a": 7.11, "b": 7.937, "c": 9.643, "alpha": 84.15, "beta": 77.32, "gamma": 67.41}, "sites": [["Hg", "2i", 0.2485, 0.0742, 0.1573], ["C", "2i", 0.0753, 0.6727, 0.2884], ["C", "2i", 0.1194, 0.5097, 0.2236], ["C", "2i", 0.1475, 0.6668, 0.412], ["C", "2i", 0.2608, 0.4987, 0.467], ["C", "2i", 0.2941, 0.3422, 0.3963], ["C", "2i", 0.4039, 0.1599, 0.4523], ["N", "2i", 0.2248, 0.348, 0.2766], ["N", "2i", 0.3614, 0.0205, 0.4183], ["N", "2i", 0.4595, 0.857, 0.466], ["H", "2i", -0.0133, 0.8006, 0.2411], ["H", "2i", 0.0677, 0.5091, 0.1259], ["H", "2i", 0.1167, 0.7907, 0.466], ["H", "2i", 0.3183, 0.4877, 0.564], ["I", "2i", 0.1678, 0.8016, 0.8265], ["I", "2i", 0.4248, 0.253, 0.8876]], "relaxed_in": "r²SCAN+rVV10", "starting_structure": "a measured one from the Crystallography Open Database"}, "ground_state": {"method": "r²SCAN+rVV10", "program": "dft", "energy_above_hull_meV_per_atom": 293, "magnetic_order": "none"}, "notes_on_the_results": {"notes": ["Every transition is moved up by 0.80 eV, which makes the least direct gap 2.03 eV, as in HSE06. The band gap in HSE06 is 1.98 eV, and without phonons nothing is absorbed between the two.", "The transition across r²SCAN+rVV10's least direct gap, at the zone-boundary point k = (0, 0, 0.5), is weak: its Kane energy 2|p|²/m is 0.03 eV, as a mean over polarisations. The first transition at that point whose mean Kane energy is 1 eV or more lies 1.60 eV higher.", "Some polarisation reaches 1 per μm at 2.04 eV, and at 2.50 eV all of them do, a spread of 0.46 eV. The first polarisation lies at 33° from c and the last at 56° from b, 73° apart.", "Up to 9 eV, the mean ε₂, smoothed, has 6 peaks, of which the lowest in energy and the most prominent are 0.65 at 2.5 eV, 5.6 at 4.2 eV, 3.9 at 5.1 eV and 4.4 at 7.1 eV.", "Light of 589 nm lies above the direct gap, so the index there is the real part of a complex one, which we haven't tested and which can change fast with the wavelength. The mean index rises by 0.0384 from 656 to 486 nm, for an Abbe number of 35.8, which doesn't count, since the crystal absorbs at or near those wavelengths.", "Sunlight (AM1.5G) offers 15.1 mA/cm² above the band gap of 1.98 eV, of which a film 500 nm thick on a mirror, with no reflection at its front, absorbs 12.3 by direct transitions. With only the radiative loss of a perfect absorber with that gap, a film's efficiency would be 19.0%.", "Spin–orbit coupling, which is left out, narrows the least direct gap by 0.16 eV, and may move the onsets by as much. The absorption at 589 nm could then be much stronger.", "The remaining notes are on the crystal's structure and ground state.", "Its volume ends 5% smaller than in the measured structure from which it began. The calculation leaves out thermal and zero-point expansion."]}, "run_times": {"this_property": ["HSE06 single point with band energies (32 atoms, 36 k-points, bands at 6 k-points): 43 s on 32 vCPUs (AMD EPYC).", "r²SCAN+rVV10 single point with independent-particle optics, 2 runs (32 atoms, 48 k-points): 29 s (1 k-point for the optics, 42 empty bands) and 4.9 min (102 empty bands) on 16 vCPUs (AMD EPYC).", "Together these used 1.8 vCPU-hours."]}}